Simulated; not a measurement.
{"material": "Fm-3m HoTe(100) on Fm-3m ErAs(100)", "family": "joints between two conductors", "design": {"substrate": "ErAs", "film": "HoTe", "fit": 1}, "method": "One abrupt interface between two stoichiometric slabs in vacuum, at 0 K, with the film strained to the substrate. Indices are on the axes of each space group's standard setting. Each crystal was relaxed beforehand in r²SCAN+rVV10 in VASP. The learned potential PET-MAD ranked its faces and endings, and with D3 chose the arrangement, and but for magnetic metals and some other magnets set the film's thinning and inner displacements and each slab's far face, which DFT holds as they are. r²SCAN+rVV10 in our DFT code (PAW, 480 eV, dipole correction) relaxed up to 6 Å on each side of the interface, and the same atoms of each slab alone, for up to three pairs of endings. The values are those of the pair with the highest work of separation less the cost of its two cuts, which is the potential's less what the bare slabs gain in DFT.", "check_against_measurements": {"summary": "The works were compared with published values for 30 pairs. The 6 pairs of solid elements, whose values rest on estimated surface energies, were 0.27 J/m² off (root mean square), but the 24 of a metal on a carbide, nitride or boride, mostly measured as liquid drops and then raised by 28% (the median by which the solid metals' calculated surface energies exceed their liquids' measured surface tensions), were 1.3 J/m² too high on average, and their differences hardly beat predicting none (1.15 against 1.26 J/m²). The work functions of 41 faces, nearly all of elements, were 0.31 eV off, and 0.11 eV too low on average. Works between other compounds, and the distance, are unchecked. About a fifth of the library was added after this comparison: most of its magnets, ordered alloys and semimetals, every crystal of over 24 atoms, and those with Pr, Nd or a noble gas.", "properties": {"work of separation": {"bar": "missed, with an error in a change of 1.18 J/m², against a bar of 0.45 and 1.44 for predicting no change", "least_change_taken_as_resolved": "1.45 J/m²"}, "contact potential": {"bar": "missed, with an error in a change of 0.41 eV, against a bar of 0.30 and 0.82 for predicting no change", "least_change_taken_as_resolved": "0.45 eV"}}}, "known_limit": "Where our DFT code holds a lanthanide's 4f shell in the core, it uses pslibrary's PAW files with an added f projector. That projector was set by agreement with VASP, so a repeat in VASP isn't wholly independent.", "warnings": ["The 4f electrons of Ho and Er are held in the core, as for a trivalent atom, by pslibrary's PAW files with an added f projector that was set by agreement with VASP.", "Nothing tests how far the two crystals would react in time, or whether this interface could be grown. Other faces, endings or oxygen contents can give very different values."], "caution": "Some of these results are doubtful; see the notes after them.", "substrate": {"formula": "ErAs", "space_group": "Fm-3m", "lattice_lengths_A": [5.739, 5.739, 5.739], "face": "(100)", "cells_in_the_ending": 1, "outer_planes_before_relaxing": "ErAs, ErAs at 2.9 Å", "on_the_relaxed_bare_face": "each element's outermost atom lies at a depth of 0.0 Å for As and 0.2 Å for Er", "bare_work_function_eV": 4.1}, "film": {"formula": "HoTe", "space_group": "Fm-3m", "lattice_lengths_A": [6.089, 6.089, 6.089], "face": "(100)", "cells_in_the_ending": 1, "outer_planes_before_relaxing": "HoTe, HoTe at 3.0 Å", "on_the_relaxed_bare_face": "each element's outermost atom lies at a depth of 0.0 Å for Te and 0.8 Å for Ho", "note": "The lattice lengths are the unstrained crystal's, and the bare levels the strained film's.", "bare_work_function_eV": 3.36}, "fit": "8 cells of HoTe(100) on 9 of ErAs(100), with [010] along [011], in 148.2 Å² and 154 atoms; the film is strained by +0.0% and +0.0% in the plane and +0.2% along its normal", "values": {"work_of_separation_J_per_m2": 0.62, "shortest_distance_across_A": 2.82, "contact_potential_eV": -0.74}, "standard_errors": {}, "definitions": {"work_of_separation_J_per_m2": "The energy to part the interface into two relaxed slabs, with the film still strained.", "shortest_distance_across_A": "The shortest distance between an atom of the substrate and one of the film.", "contact_potential_eV": "The film's work function less the substrate's, on the bare faces that join."}, "search": ["the learned potential PET-MAD, with D3's dispersion, relaxed 32 placings, and has a work of separation of 0.47 J/m² for this one", "ErAs ends, before relaxing and in one cell of its face, in ErAs, ErAs at 2.9 Å", "HoTe ends, before relaxing and in one cell of its face, in HoTe, HoTe at 3.0 Å", "the potential has no spin, and was given Y in place of Er and Y in place of Ho"], "other_endings": [], "bonding": "shortest distance across 2.82 Å (Ho–As, the film's atom first); contacts within 1.17 times their covalent radii and 0.7 Å of both atoms' shortest: Ho–As 6.1 per nm² at 2.82–3.51 Å, Te–Er 2.7 per nm² at 3.38–3.43 Å, Ho–Er 6.1 per nm² at 3.53–3.81 Å", "structure": {"cell_A": [[12.173, 0.0, 0.0], [0.0, 12.173, 0.0], [0.0, 0.0, 38.4]], "symbols": "Er As Er As Er As Er As Er As Er As Er As Er As Er As Er As Er As Er As Er As Er As Er As Er As Er As Er As Er As Er As Er As Er As Er As Er As Er As Er As Er As Er As Er As Er As Er As Er As Er As Er As Er As Er As Er As Er As Er As Er As Er As Er As Er As Er As Er As Ho Te Ho Te Ho Te Ho Te Ho Te Ho Te Ho Te Ho Te Ho Te Ho Te Ho Te Ho Te Ho Te Ho Te Ho Te Ho Te Ho Te Ho Te Ho Te Ho Te Ho Te Ho Te Ho Te Ho Te Ho Te Ho Te Ho Te Ho Te Ho Te Ho Te Ho Te Ho Te", "substrate_atoms": 90, "positions_from_the_learned_potential_A": [[12.17, 0.0, 6.93], [2.03, 2.03, 6.78], [2.03, 2.03, 9.73], [12.17, 0.0, 9.76], [0.0, 0.0, 12.65], [2.03, 2.03, 12.65], [2.03, 2.02, 15.57], [0.01, 0.01, 15.57], [12.17, 12.17, 18.39], [2.03, 2.02, 18.77], [12.17, 4.06, 6.93], [2.03, 6.09, 6.78], [2.03, 6.09, 9.73], [12.17, 4.06, 9.76], [12.17, 4.06, 12.65], [2.03, 6.09, 12.65], [2.03, 6.1, 15.55], [0.01, 4.04, 15.57], [12.17, 4.06, 18.39], [2.03, 6.12, 18.45], [12.17, 8.12, 6.93], [2.03, 10.15, 6.78], [2.03, 10.15, 9.73], [12.17, 8.12, 9.76], [0.0, 8.12, 12.65], [2.03, 10.14, 12.65], [2.03, 10.13, 15.54], [12.16, 8.11, 15.55], [0.0, 8.11, 18.39], [2.03, 10.11, 18.43], [4.05, 0.0, 6.93], [6.08, 2.03, 6.78], [6.08, 2.03, 9.73], [4.05, 0.0, 9.76], [4.06, 0.0, 12.65], [6.09, 2.03, 12.65], [6.1, 2.03, 15.54], [4.05, 0.01, 15.57], [4.06, 12.16, 18.39], [6.12, 2.03, 18.44], [4.05, 4.06, 6.93], [6.08, 6.09, 6.78], [6.08, 6.09, 9.73], [4.05, 4.06, 9.76], [4.06, 4.06, 12.65], [6.09, 6.09, 12.65], [6.08, 6.07, 15.57], [4.04, 4.04, 15.56], [4.06, 4.06, 18.38], [6.07, 6.06, 18.55], [4.05, 8.12, 6.93], [6.08, 10.15, 6.78], [6.08, 10.15, 9.73], [4.05, 8.12, 9.76], [4.06, 8.12, 12.65], [6.09, 10.14, 12.65], [6.07, 10.15, 15.57], [4.07, 8.11, 15.55], [4.06, 8.11, 18.39], [6.06, 10.17, 18.58], [8.11, 0.0, 6.93], [10.14, 2.03, 6.78], [10.14, 2.03, 9.73], [8.11, 0.0, 9.76], [8.12, 0.0, 12.65], [10.14, 2.03, 12.65], [10.13, 2.03, 15.55], [8.11, 12.15, 15.55], [8.11, 12.17, 18.39], [10.11, 2.03, 18.44], [8.11, 4.06, 6.93], [10.14, 6.09, 6.78], [10.14, 6.09, 9.73], [8.11, 4.06, 9.76], [8.12, 4.06, 12.65], [10.14, 6.09, 12.65], [10.16, 6.07, 15.57], [8.12, 4.07, 15.55], [8.12, 4.05, 18.39], [10.17, 6.06, 18.56], [8.11, 8.12, 6.93], [10.14, 10.15, 6.78], [10.14, 10.15, 9.73], [8.11, 8.12, 9.76], [8.12, 8.12, 12.65], [10.14, 10.14, 12.65], [10.16, 10.15, 15.57], [8.12, 8.12, 15.58], [8.12, 8.11, 18.36], [10.17, 10.16, 18.58], [5.07, 1.95, 30.92], [5.07, 4.99, 31.62], [5.07, 4.98, 28.51], [5.07, 1.94, 27.96], [5.08, 1.94, 24.79], [5.09, 4.99, 25.26], [5.09, 5.01, 22.24], [5.08, 1.93, 21.77], [11.15, 1.95, 30.92], [11.15, 4.99, 31.62], [11.16, 4.98, 28.51], [11.16, 1.94, 27.96], [11.13, 1.95, 24.8], [11.18, 4.99, 25.25], [11.1, 5.01, 22.23], [11.17, 1.93, 21.77], [2.02, 11.08, 30.92], [2.02, 1.95, 31.62], [2.03, 1.94, 28.51], [2.03, 11.07, 27.96], [2.05, 11.04, 24.79], [2.02, 1.93, 25.05], [2.04, 1.96, 21.75], [2.03, 11.09, 21.77], [5.07, 8.03, 30.92], [5.07, 11.08, 31.62], [5.07, 11.07, 28.51], [5.07, 8.03, 27.96], [5.07, 8.03, 24.73], [5.09, 11.07, 25.23], [5.1, 11.02, 22.2], [5.08, 8.01, 21.67], [8.11, 11.08, 30.92], [8.11, 1.95, 31.62], [8.11, 1.94, 28.51], [8.11, 11.07, 27.96], [8.13, 11.05, 24.73], [8.11, 1.93, 25.24], [8.13, 1.96, 22.21], [8.11, 11.09, 21.68], [11.15, 8.03, 30.92], [11.15, 11.08, 31.62], [11.16, 11.07, 28.51], [11.16, 8.03, 27.96], [11.14, 8.04, 24.73], [11.18, 11.08, 25.24], [11.12, 11.02, 22.2], [11.18, 8.02, 21.68], [2.02, 4.99, 30.92], [2.02, 8.03, 31.62], [2.03, 8.03, 28.51], [2.03, 4.99, 27.96], [2.05, 4.99, 24.79], [2.02, 8.02, 25.25], [2.04, 8.04, 22.22], [2.01, 4.99, 21.76], [8.11, 4.99, 30.92], [8.11, 8.03, 31.62], [8.11, 8.03, 28.51], [8.11, 4.99, 27.96], [8.14, 4.97, 24.73], [8.11, 8.01, 25.35], [8.13, 8.03, 22.4], [8.1, 4.99, 21.67]], "relaxed_positions_A": [[12.17, 0.0, 6.93], [2.03, 2.03, 6.78], [2.03, 2.03, 9.73], [12.17, 0.0, 9.76], [0.0, 0.0, 12.65], [2.03, 2.03, 12.65], [2.03, 2.03, 15.5], [0.01, 0.01, 15.54], [12.16, 12.16, 18.28], [2.03, 2.02, 18.59], [12.17, 4.06, 6.93], [2.03, 6.09, 6.78], [2.03, 6.09, 9.73], [12.17, 4.06, 9.76], [12.17, 4.06, 12.65], [2.03, 6.09, 12.65], [2.03, 6.11, 15.5], [0.01, 4.05, 15.54], [12.16, 4.07, 18.29], [2.03, 6.19, 18.45], [12.17, 8.12, 6.93], [2.03, 10.15, 6.78], [2.03, 10.15, 9.73], [12.17, 8.12, 9.76], [0.0, 8.12, 12.65], [2.03, 10.14, 12.65], [2.03, 10.13, 15.5], [12.16, 8.12, 15.49], [-0.05, 8.12, 18.23], [2.03, 10.05, 18.44], [4.05, 0.0, 6.93], [6.08, 2.03, 6.78], [6.08, 2.03, 9.73], [4.05, 0.0, 9.76], [4.06, 0.0, 12.65], [6.09, 2.03, 12.65], [6.11, 2.03, 15.5], [4.05, 0.01, 15.54], [4.07, 12.16, 18.28], [6.19, 2.03, 18.45], [4.05, 4.06, 6.93], [6.08, 6.09, 6.78], [6.08, 6.09, 9.73], [4.05, 4.06, 9.76], [4.06, 4.06, 12.65], [6.09, 6.09, 12.65], [6.08, 6.07, 15.5], [4.05, 4.05, 15.54], [4.07, 4.07, 18.29], [6.06, 6.06, 18.51], [4.05, 8.12, 6.93], [6.08, 10.15, 6.78], [6.08, 10.15, 9.73], [4.05, 8.12, 9.76], [4.06, 8.12, 12.65], [6.09, 10.14, 12.65], [6.07, 10.16, 15.5], [4.07, 8.12, 15.49], [4.11, 8.12, 18.23], [6.05, 10.17, 18.53], [8.11, 0.0, 6.93], [10.14, 2.03, 6.78], [10.14, 2.03, 9.73], [8.11, 0.0, 9.76], [8.12, 0.0, 12.65], [10.14, 2.03, 12.65], [10.13, 2.03, 15.5], [8.12, 12.16, 15.49], [8.12, 12.12, 18.23], [10.05, 2.03, 18.45], [8.11, 4.06, 6.93], [10.14, 6.09, 6.78], [10.14, 6.09, 9.73], [8.11, 4.06, 9.76], [8.12, 4.06, 12.65], [10.14, 6.09, 12.65], [10.16, 6.07, 15.5], [8.12, 4.07, 15.48], [8.12, 4.11, 18.23], [10.17, 6.06, 18.51], [8.11, 8.12, 6.93], [10.14, 10.15, 6.78], [10.14, 10.15, 9.73], [8.11, 8.12, 9.76], [8.12, 8.12, 12.65], [10.14, 10.14, 12.65], [10.16, 10.16, 15.5], [8.12, 8.12, 15.54], [8.12, 8.12, 18.24], [10.18, 10.17, 18.53], [5.07, 1.95, 30.61], [5.07, 4.99, 31.3], [5.08, 4.98, 28.2], [5.07, 1.94, 27.65], [5.06, 1.95, 24.65], [5.08, 5.0, 24.88], [5.15, 5.05, 21.75], [5.06, 1.93, 21.68], [11.16, 1.95, 30.61], [11.16, 4.99, 31.3], [11.16, 4.98, 28.2], [11.16, 1.94, 27.65], [11.16, 1.95, 24.65], [11.15, 5.0, 24.88], [11.07, 5.06, 21.74], [11.18, 1.93, 21.68], [2.03, 11.08, 30.61], [2.03, 1.95, 31.3], [2.03, 1.94, 28.2], [2.03, 11.07, 27.65], [2.03, 11.07, 24.66], [2.03, 1.94, 24.79], [2.03, 1.96, 21.41], [2.03, 11.1, 21.69], [5.07, 8.03, 30.61], [5.07, 11.08, 31.3], [5.08, 11.07, 28.2], [5.07, 8.03, 27.65], [5.12, 8.03, 24.52], [5.08, 11.06, 24.85], [5.16, 10.97, 21.66], [5.05, 8.02, 21.5], [8.12, 11.08, 30.61], [8.12, 1.95, 31.3], [8.12, 1.94, 28.2], [8.12, 11.07, 27.65], [8.12, 11.0, 24.53], [8.11, 1.94, 24.7], [8.12, 1.98, 21.11], [8.12, 11.12, 21.51], [11.16, 8.03, 30.61], [11.16, 11.08, 31.3], [11.16, 11.07, 28.2], [11.16, 8.03, 27.65], [11.1, 8.03, 24.52], [11.15, 11.06, 24.85], [11.07, 10.97, 21.67], [11.18, 8.02, 21.5], [2.03, 4.99, 30.61], [2.03, 8.03, 31.3], [2.03, 8.03, 28.2], [2.03, 4.99, 27.65], [2.03, 4.97, 24.64], [2.03, 8.02, 24.7], [2.03, 8.04, 21.11], [2.03, 4.98, 21.67], [8.12, 4.99, 30.61], [8.12, 8.03, 31.3], [8.12, 8.03, 28.2], [8.12, 4.99, 27.65], [8.12, 5.03, 24.52], [8.11, 8.02, 25.03], [8.12, 8.04, 22.05], [8.11, 4.99, 21.5]], "largest_force_eV_per_A": 0.045}, "notes_on_the_results": {"warnings": ["ErAs has few states at its Fermi level, which its faces, strain or doping can therefore move, and it's calculated without spin–orbit coupling.", "In the joined cell, through much of the slab of HoTe, some distances between neighbours have changed by about 0.3 Å beyond any strain, so it may no longer have the structure that is named."]}, "run_times": ["structure search with the learned potential PET-MAD and D3 (154 atoms): 142 s on 16 vCPUs (AMD EPYC).", "r²SCAN+rVV10 relaxation of a slab in our DFT code, 3 runs (64 to 154 atoms): 66 to 1,322 s each on 16 vCPUs (AMD EPYC, Intel Xeon).", "r²SCAN+rVV10 single point of a slab in our DFT code (154 atoms): 619 s on 60 vCPUs (Intel Xeon).", "r²SCAN+rVV10 single point of a slab in our DFT code, 2 runs (64 to 90 atoms): 166 to 282 s each on 16 vCPUs (AMD EPYC, Intel Xeon)."]}